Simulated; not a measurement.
{"material": "amorphous Ga₀.₇Al₀.₃O₁.₀₉N₀.₂₇ on GaN", "family": "amorphous insulators on GaN and silicon carbide", "design": {"channel": "GaN", "host": "Ga", "guest": "Al", "share": 0.3, "nitrogen": 0.2}, "what": "one cell of amorphous Ga₀.₇Al₀.₃O₁.₀₉N₀.₂₇", "formula": "Al16Ga37N15O57", "method": "Quenched from the melt with the learned potential PET-MAD, which also gave the vibrations, and relaxed with its cell in r²SCAN (our DFT code). The gap with vibrations is from one snapshot, so its difference from the gap at rest is noisy. A gap is at Γ. It passes over one filled level for every 20 anions, and up to as many empty ones that are spread over fewer than ten atoms. The optical permittivity is from r²SCAN in VASP.", "check_against_measurements": {"summary": "Barriers for holes were compared with 18 photoemission values from three groups, mostly of simple oxides on GaN. A change of insulator within one group's values was 0.63 eV off, against 1.03 eV for predicting no change, but among the metal oxides alone it was hardly better than predicting no change. Barriers for electrons failed the same check (1.6 eV off, no better than no change), and oxynitrides, the interface's own dipole and the other properties are unchecked.", "properties": {"barrier for holes": {"bar": "missed, with an error in a change of 0.63 eV, where 0.5 was allowed and predicting no change gives 1.03", "least_change_taken_as_resolved": "0.65 eV"}}, "failed": {"barrier for electrons": "an error in a change of 1.63 eV, against a bar of 0.50 and 1.60 for predicting no change"}}, "known_limit": "Against 12 measured cases on GaN and SiC, ten of this method's conduction edges were within about 0.8 eV, as often high as low. MgO's was about 3 eV too low, and that of an oxide of Al and Ti 1.5 eV too high. So a change in the barrier for electrons between insulators was no better than predicting none.", "caveats": ["By our own rule, a cell is partly crystallised if its cations' strongest Bragg peak is over half a perfect crystal's. Glassy ones have 0.15 to 0.4 of it, and some lie between.", "The hybrid's gaps of these glasses can miss those of real films by about 2 eV either way. Silica's is 9.9 eV against a measured 8.9 (Afanas'ev and Stesmans, 2000), and MgO's barriers on GaN are 2.3 eV for holes and 0.1 for electrons, against a measured 1.2 and 2.8 (Supardan and colleagues, 2019)."], "quench_ps": 14.4, "partly_crystallised": false, "density_g_cm3": 4.539, "optical_permittivity_zz": 3.616, "gap_ev": {"r2scan": 2.72, "hse06": 3.742, "dielectric_dependent_pbe0": 4.718, "dielectric_dependent_pbe0_with_vibrations": 4.386}, "cations": {"Al": {"anions_around": 4.312, "median_bond_angstrom": 1.81}, "Ga": {"anions_around": 4.243, "median_bond_angstrom": 1.913}}, "largest_force_left_ev_angstrom": 0.019, "structure_from_learned_potential": {"lattice_angstrom": [[11.49, 0.0, 0.0], [0.0, 11.49, 0.0], [0.0, 0.0, 11.49]], "sites_fractional": [["Ga", 0.9709, 0.656, 0.1208], ["O", 0.9234, 0.9478, 0.5259], ["N", 0.752, 0.2363, 0.8978], ["O", 0.5321, 0.9096, 0.699], ["O", 0.0747, 0.7867, 0.1231], ["O", 0.3359, 0.1988, 0.3302], ["O", 0.5003, 0.2978, 0.934], ["Ga", 0.6334, 0.0285, 0.7315], ["N", 0.3137, 0.8395, 0.6947], ["Ga", 0.3765, 0.3219, 0.2378], ["O", 0.1694, 0.4936, 0.4009], ["N", 0.1737, 0.1929, 0.9713], ["N", 0.9592, 0.6599, 0.5046], ["N", 0.9703, 0.2237, 0.76], ["Ga", 0.5175, 0.7327, 0.3525], ["O", 0.2016, 0.666, 0.9366], ["Ga", 0.7859, 0.5736, 0.9163], ["Ga", 0.2987, 0.5336, 0.9397], ["Ga", 0.9457, 0.0719, 0.4164], ["Ga", 0.2012, 0.0519, 0.0447], ["O", 0.7842, 0.002, 0.3623], ["Ga", 0.2995, 0.1512, 0.6151], ["Ga", 0.8484, 0.6654, 0.619], ["Al", 0.7708, 0.7947, 0.0567], ["Ga", 0.7387, 0.9475, 0.5119], ["Ga", 0.7889, 0.3186, 0.0377], ["Al", 0.7321, 0.1359, 0.2858], ["O", 0.4621, 0.8852, 0.3162], ["O", 0.1111, 0.2877, 0.2797], ["Al", 0.45, 0.5298, 0.6964], ["Al", 0.19, 0.2066, 0.3868], ["Ga", 0.4054, 0.5574, 0.2089], ["Ga", 0.9159, 0.0735, 0.6711], ["O", 0.144, 0.8501, 0.5271], ["Ga", 0.5708, 0.1864, 0.0866], ["Ga", 0.2554, 0.9481, 0.8016], ["Al", 0.4634, 0.9146, 0.5585], ["O", 0.5788, 0.9937, 0.49], ["O", 0.4436, 0.8101, 0.924], ["O", 0.3679, 0.6559, 0.3356], ["Ga", 0.7589, 0.082, 0.9475], ["O", 0.3727, 0.0414, 0.875], ["Al", 0.6967, 0.4559, 0.6756], ["N", 0.9585, 0.2973, 0.0547], ["Ga", 0.4456, 0.7862, 0.7709], ["O", 0.7179, 0.4629, 0.3066], ["Al", 0.6017, 0.9167, 0.2313], ["N", 0.6271, 0.2223, 0.4067], ["O", 0.8823, 0.8284, 0.955], ["N", 0.9477, 0.5788, 0.9699], ["Ga", 0.3202, 0.5575, 0.4569], ["Ga", 0.4952, 0.1034, 0.3942], ["O", 0.0635, 0.6988, 0.7377], ["Al", 0.1997, 0.7821, 0.0273], ["Al", 0.8114, 0.8397, 0.2766], ["O", 0.8937, 0.1679, 0.293], ["O", 0.2021, 0.0844, 0.7276], ["O", 0.9433, 0.9355, 0.7622], ["O", 0.1941, 0.2487, 0.5364], ["Ga", 0.461, 0.9618, 0.9912], ["O", 0.2136, 0.8917, 0.2973], ["O", 0.5655, 0.1726, 0.6953], ["Ga", 0.5138, 0.7083, 0.0383], ["Ga", 0.596, 0.3674, 0.3216], ["O", 0.1487, 0.4564, 0.92], ["O", 0.2754, 0.4379, 0.185], ["O", 0.4454, 0.4411, 0.3318], ["O", 0.6752, 0.7025, 0.9784], ["Ga", 0.0719, 0.6032, 0.8601], ["Al", 0.0774, 0.5487, 0.5215], ["Ga", 0.7163, 0.5678, 0.1898], ["O", 0.7576, 0.322, 0.6355], ["O", 0.67, 0.8123, 0.3361], ["O", 0.0222, 0.435, 0.6015], ["O", 0.3574, 0.2547, 0.7342], ["Ga", 0.9961, 0.8129, 0.4778], ["O", 0.5605, 0.6427, 0.2116], ["O", 0.3185, 0.7539, 0.1163], ["Al", 0.8239, 0.842, 0.8077], ["O", 0.706, 0.5792, 0.5883], ["Ga", 0.3483, 0.8759, 0.209], ["N", 0.7552, 0.0673, 0.6274], ["O", 0.4377, 0.5208, 0.5498], ["Ga", 0.2235, 0.9604, 0.4449], ["O", 0.7197, 0.9526, 0.8487], ["O", 0.0484, 0.5194, 0.1758], ["O", 0.5321, 0.8596, 0.1068], ["Ga", 0.2779, 0.1806, 0.8519], ["O", 0.3443, 0.0061, 0.1076], ["Ga", 0.0012, 0.9348, 0.9177], ["O", 0.731, 0.196, 0.1367], ["N", 0.8258, 0.6987, 0.1808], ["Al", 0.8273, 0.303, 0.7769], ["N", 0.5219, 0.3171, 0.1646], ["O", 0.8121, 0.6924, 0.776], ["Ga", 0.0302, 0.4418, 0.029], ["O", 0.7384, 0.8043, 0.5947], ["O", 0.5059, 0.7657, 0.5136], ["N", 0.1627, 0.9178, 0.9413], ["O", 0.589, 0.0645, 0.9905], ["N", 0.7108, 0.4706, 0.0417], ["O", 0.9628, 0.8633, 0.3171], ["O", 0.2106, 0.6168, 0.5643], ["O", 0.0789, 0.0463, 0.1589], ["Ga", 0.5456, 0.4242, 0.0283], ["Al", 0.6166, 0.7061, 0.6024], ["O", 0.1134, 0.0721, 0.3941], ["Ga", 0.6791, 0.2012, 0.5645], ["Al", 0.5056, 0.2837, 0.7825], ["O", 0.7492, 0.9155, 0.1513], ["Al", 0.0782, 0.9047, 0.2262], ["O", 0.795, 0.4594, 0.7957], ["N", 0.3599, 0.0361, 0.5061], ["N", 0.4354, 0.5528, 0.0385], ["Ga", 0.005, 0.1996, 0.1831], ["O", 0.3385, 0.5306, 0.7908], ["O", 0.9556, 0.1723, 0.5416], ["Ga", 0.19, 0.7457, 0.6518], ["Ga", 0.0152, 0.2033, 0.9197], ["Al", 0.1438, 0.4405, 0.2631], ["O", 0.5804, 0.0701, 0.2469], ["O", 0.9258, 0.0672, 0.9702], ["Ga", 0.0465, 0.2834, 0.6178], ["O", 0.5564, 0.4195, 0.7268], ["O", 0.5346, 0.6619, 0.7256]]}, "structure_after_r2scan": {"lattice_angstrom": [[11.216, 0.06, 0.156], [0.06, 11.429, 0.016], [0.156, 0.016, 11.8]], "sites_fractional": [["Ga", 0.9651, 0.6535, 0.107], ["O", 0.9356, 0.9458, 0.5327], ["N", 0.7471, 0.2424, 0.9101], ["O", 0.5361, 0.9136, 0.6959], ["O", 0.0696, 0.7863, 0.1206], ["O", 0.3378, 0.1908, 0.3286], ["O", 0.4657, 0.3181, 0.9217], ["Ga", 0.6308, 0.0323, 0.7344], ["N", 0.3227, 0.8392, 0.6934], ["Ga", 0.3689, 0.331, 0.2526], ["O", 0.1613, 0.4912, 0.3996], ["N", 0.1765, 0.1883, 0.9699], ["N", 0.9667, 0.6574, 0.5058], ["N", 0.9697, 0.2218, 0.7666], ["Ga", 0.5128, 0.7374, 0.3427], ["O", 0.199, 0.6574, 0.9415], ["Ga", 0.7834, 0.5615, 0.9262], ["Ga", 0.3043, 0.5262, 0.9218], ["Ga", 0.9447, 0.0754, 0.427], ["Ga", 0.1998, 0.0472, 0.0411], ["O", 0.7887, 0.0194, 0.3824], ["Ga", 0.2903, 0.1503, 0.6164], ["Ga", 0.8407, 0.6743, 0.6076], ["Al", 0.75, 0.8031, 0.0577], ["Ga", 0.7327, 0.943, 0.5141], ["Ga", 0.7889, 0.3159, 0.0483], ["Al", 0.7421, 0.1472, 0.3046], ["O", 0.4655, 0.8843, 0.2878], ["O", 0.1212, 0.2903, 0.2754], ["Al", 0.4546, 0.5409, 0.6886], ["Al", 0.1897, 0.2086, 0.3888], ["Ga", 0.3776, 0.5931, 0.1769], ["Ga", 0.9182, 0.0684, 0.6729], ["O", 0.1595, 0.8378, 0.52], ["Ga", 0.5738, 0.1782, 0.135], ["Ga", 0.2582, 0.9444, 0.8015], ["Al", 0.4563, 0.9148, 0.5655], ["O", 0.5733, 0.9945, 0.4912], ["O", 0.4486, 0.811, 0.9244], ["O", 0.3718, 0.6483, 0.3292], ["Ga", 0.7525, 0.0864, 0.9491], ["O", 0.3839, 0.0381, 0.87], ["Al", 0.7022, 0.4563, 0.6785], ["N", 0.9621, 0.2951, 0.0581], ["Ga", 0.458, 0.7909, 0.7716], ["O", 0.6874, 0.4886, 0.3205], ["Al", 0.6133, 0.9188, 0.2233], ["N", 0.6272, 0.2275, 0.4183], ["O", 0.8732, 0.8302, 0.9588], ["N", 0.9497, 0.5725, 0.9632], ["Ga", 0.342, 0.544, 0.4493], ["Ga", 0.4913, 0.1074, 0.405], ["O", 0.0807, 0.6917, 0.7324], ["Al", 0.1969, 0.777, 0.0239], ["Al", 0.8153, 0.8142, 0.2712], ["O", 0.9033, 0.1804, 0.3051], ["O", 0.202, 0.0815, 0.7343], ["O", 0.9418, 0.9387, 0.7716], ["O", 0.1907, 0.2492, 0.5353], ["Ga", 0.4746, 0.9641, 0.9858], ["O", 0.2064, 0.8904, 0.2961], ["O", 0.5678, 0.1793, 0.7038], ["Ga", 0.5257, 0.6995, 0.0214], ["Ga", 0.5836, 0.3746, 0.3468], ["O", 0.1545, 0.4465, 0.9108], ["O", 0.2794, 0.455, 0.1933], ["O", 0.4205, 0.41, 0.3822], ["O", 0.6844, 0.6941, 0.9627], ["Ga", 0.0764, 0.5969, 0.8514], ["Al", 0.085, 0.5457, 0.5252], ["Ga", 0.7015, 0.5629, 0.1854], ["O", 0.7624, 0.3178, 0.6463], ["O", 0.6678, 0.8092, 0.3264], ["O", 0.0285, 0.4397, 0.6162], ["O", 0.3496, 0.2567, 0.7277], ["Ga", 0.004, 0.8091, 0.479], ["O", 0.5481, 0.6477, 0.1886], ["O", 0.3146, 0.7462, 0.1191], ["Al", 0.8205, 0.8441, 0.8164], ["O", 0.7131, 0.5691, 0.5837], ["Ga", 0.3376, 0.8773, 0.2045], ["N", 0.7549, 0.0603, 0.6296], ["O", 0.4772, 0.559, 0.5424], ["Ga", 0.2226, 0.9603, 0.4421], ["O", 0.7081, 0.9581, 0.8554], ["O", 0.0468, 0.5192, 0.1673], ["O", 0.5824, 0.8547, 0.084], ["Ga", 0.2855, 0.1792, 0.8527], ["O", 0.3481, 0.9957, 0.0976], ["Ga", 0.9977, 0.9343, 0.9221], ["O", 0.7356, 0.2073, 0.1612], ["N", 0.8146, 0.6903, 0.1684], ["Al", 0.8244, 0.3024, 0.7871], ["N", 0.5142, 0.3243, 0.1741], ["O", 0.8159, 0.7086, 0.7579], ["Ga", 0.0373, 0.4379, 0.0251], ["O", 0.7229, 0.7865, 0.5539], ["O", 0.4905, 0.7753, 0.4994], ["N", 0.1639, 0.9136, 0.9409], ["O", 0.5899, 0.0768, 0.0162], ["N", 0.704, 0.4638, 0.0485], ["O", 0.9589, 0.8513, 0.321], ["O", 0.2318, 0.6015, 0.5595], ["O", 0.0783, 0.0437, 0.1592], ["Ga", 0.5345, 0.4136, 0.0303], ["Al", 0.5966, 0.6811, 0.5703], ["O", 0.1128, 0.0739, 0.3943], ["Ga", 0.6826, 0.201, 0.5717], ["Al", 0.4951, 0.2935, 0.7788], ["O", 0.7708, 0.9191, 0.1647], ["Al", 0.0691, 0.9016, 0.2255], ["O", 0.7897, 0.4602, 0.8012], ["N", 0.3541, 0.0371, 0.5085], ["N", 0.4331, 0.5529, 0.0215], ["Ga", 0.0096, 0.2017, 0.1864], ["O", 0.3319, 0.5446, 0.7729], ["O", 0.9553, 0.1741, 0.5503], ["Ga", 0.2087, 0.735, 0.6442], ["Ga", 0.0156, 0.201, 0.9219], ["Al", 0.1378, 0.448, 0.2642], ["O", 0.5857, 0.0713, 0.2598], ["O", 0.921, 0.068, 0.9737], ["Ga", 0.0425, 0.2863, 0.6259], ["O", 0.5527, 0.4229, 0.7175], ["O", 0.5434, 0.6671, 0.7178]]}, "run_times": ["r²SCAN and HSE06 on the channel's crystal in our DFT code (4 atoms): 11 s on 16 vCPUs (Intel Xeon).", "melt, quench and vibrations of the glass with PET-MAD, 6 runs (125 atoms): 2,813 to 3,602 s each on 4 vCPUs (AMD EPYC).", "r²SCAN relaxation of the glass in our DFT code, 6 runs (125 atoms): 126 to 528 s each on 16 vCPUs (AMD EPYC, Intel Xeon).", "levels of the glass in our DFT code, once with HSE06 and twice with dielectric-dependent PBE0, 6 runs (125 atoms): 304 to 1,065 s each on 16 vCPUs (AMD EPYC, Intel Xeon).", "melt and quench of the insulator on the channel with PET-MAD, 10 runs (311 atoms): 1,189 to 2,128 s each on 16 vCPUs (AMD EPYC).", "r²SCAN relaxation of the stack in our DFT code, 10 runs (401 atoms): 389 to 1,259 s each on 16 vCPUs (AMD EPYC, Intel Xeon)."]}